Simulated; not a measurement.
{"formula": "Hf4TaC5", "space_group": "R-3m", "property": "surface energy and work function", "of": {"face": "(0 0 0 1)", "terminations": ["half a plane of Hf, with C at 1.32 Å, Hf at 2.68 Å, C at 4.02 Å, Hf at 5.35 Å, C at 6.71 Å and Hf at 8.03 Å beneath it as cut", "half a plane of Hf, with C at 1.38 Å and Ta at 2.63 Å beneath it as cut"]}, "method": {"name": "r²SCAN on a slab", "program": "dft", "known_error": "In our r²SCAN tests, work functions were 0.2 eV too low on average and up to 0.7 (37 faces of 16 crystals), and five elements' mean surface energies within 21% of measurement; compounds' are untested."}, "notes": ["The surface stress is rough: in our test on one face of a metal, it went from 0.8 to 1.9 N/m with the mesh and the thickness.", "The cut leaves half of one plane on each side, and a face that ends in a whole plane can have very different values.", "The cut breaks 38.2 Hf–Hf (3.25 to 3.27 Å), 32.8 Hf–C (2.29 to 2.33 Å) and 16.4 Hf–Ta (3.23 Å) bonds per nm², for the two new faces together.", "The slab's two sides differ, so its energy and stress are their means, and any pair of numbers is in the order of the terminations.", "The slab is bare and stoichiometric. A learned potential (PET-OMat) chose its cut and starting positions, from which r²SCAN relaxed it, with its middle held. A reconstruction may have been missed, and no other thickness was tried.", "The values leave out spin–orbit coupling.", "The remaining notes are on the crystal's structure and ground state.", "Another structure of this formula, one from Alexandria in space group I4/m, lies 9 meV per atom below the crystal."], "structure": {"cell": {"a": 3.252, "c": 39.891}, "sites": [["Hf", "6c", 0, 0, 0.2002], ["Hf", "6c", 0, 0, 0.3993], ["Ta", "3a", 0, 0, 0], ["C", "3b", 0, 0, 0.5], ["C", "6c", 0, 0, 0.099], ["C", "6c", 0, 0, 0.302]], "relaxed_in": "r²SCAN", "starting_structure": "a calculated one, made by putting other elements into a structure from the Materials Project or the Crystallography Open Database and relaxing it with the learned potential PET-OMat", "slab": {"atoms": 20, "thickness_A": 13.3, "surface_cell": {"a": 3.25, "b": 5.63, "gamma": 90.0}}}, "values": {"mean_surface_energy_J_per_m2": 4.23, "work_function_eV": [2.97, 3.51], "mean_tensile_surface_stress_averaged_over_directions_N_per_m": 0.4, "outer_atoms_move_out_from_slab_middle_A": [{"Hf": -0.22}, {"Hf": -0.27}]}, "ground_state": {"method": "r²SCAN", "program": "dft", "energy_above_hull_meV_per_atom": 12, "magnetic_order": "none"}, "notes_on_the_results": {"notes": ["Another cut of this face gives 4.89 J/m², as the mean of its two sides.", "Another cut of this face gives 4.33 J/m²."]}, "run_times": {"this_property": ["The learned potential PET-OMat, first guess at the structure, which DFT may not use (10 atoms): 7 s on 4 vCPUs (Intel Xeon).", "The learned potential PET-OMat, screening and relaxations of candidate slabs, 3 runs (at most 112 atoms): from 29 s (1 face) to 2.1 min (14 faces) on 16 vCPUs (AMD EPYC), summing to 3.5 min.", "r²SCAN relaxation in a fixed cell, 6 runs (cell with vacuum): from 13 s (10 atoms, 144 k-points, 5 steps) to 3.4 min (80 atoms, 18 k-points, 6 steps) on 16 vCPUs (AMD EPYC), summing to 7.6 min.", "r²SCAN single point, 10 runs: from 18 s (10 atoms, 1,445 k-points) to 3.4 min (80 atoms, 45 k-points, cell with vacuum) on 16 vCPUs, summing to 12 min.", "r²SCAN single point (10 atoms, 289 k-points, cell with vacuum): 15 s on 4 vCPUs (AMD EPYC).", "Together these used 6.2 vCPU-hours.", "These runs were for 6 cuts of its faces together."]}}